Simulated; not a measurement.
{"formula": "SrPtSi2", "space_group": "Cmcm", "property": "electric field gradients and quadrupole couplings", "method": {"name": "r²SCAN", "program": "dft", "known_error": "These runs use's own PAW data, which differ from the ground state's."}, "notes": ["The gradients are for atoms at rest. Vzz is the tensor's principal value of largest size. A coupling is the size of eQVzz/h, for the isotope's tabulated quadrupole moment Q (Stone, IAEA, INDC(NDS)-0833, 2021). A site's number counts its element's sites in the structure's order.", "Spin–orbit coupling is left out, which can move the gradients at and beside Pt. In our tests it moved some heavy elements' by next to nothing, and Bi's in Bi₂Se₃ by over half.", "We haven't compared a gradient at Pt with measurement, so the known error doesn't cover it."], "caution": "Some of these results are doubtful; see the notes after them.", "values": {"sites": {"Sr": {"Vzz_1e21_V_per_m2": 2.66, "asymmetry": 0.19, "isotope": "87Sr", "quadrupole_coupling_size_MHz": 19.6, "highest_NQR_line_MHz": 3.26}, "Pt": {"Vzz_1e21_V_per_m2": -8.96, "asymmetry": 0.76, "Vzz_axis": "along b (towards a neighbouring Si)"}, "Si1": {"Vzz_1e21_V_per_m2": 2.5, "asymmetry": 0.05}, "Si2": {"Vzz_1e21_V_per_m2": -2.8, "asymmetry": 0.9}}}, "structure": {"cell": {"a": 4.448, "b": 17.27, "c": 4.167}, "sites": [["Sr", "4c", 0, 0.1055, 0.25], ["Pt", "4c", 0, 0.3196, 0.25], ["Si", "4c", 0, 0.4608, 0.25], ["Si", "4c", 0, 0.752, 0.25]], "relaxed_in": "r²SCAN", "starting_structure": "a calculated one from the Alexandria database"}, "ground_state": {"method": "r²SCAN", "program": "dft", "energy_above_hull_meV_per_atom": 13, "magnetic_order": "none"}, "notes_on_the_results": {"notes": ["By Löwdin's projections in the DFT code, Pt's d orbitals hold 8.93 electrons, and dxy + dx²−y² − (dxz + dyz)/2 − dz² is −0.04, with z along the axis of Vzz. These counts move charge from anions to cations, so they compare only between sites with like neighbours, and to about 0.03 electron. A positive imbalance makes Vzz more positive, but uneven p orbitals, which aren't counted, often outweigh it.", "The gradient at Pt is what is left of large parts that cancel.", "At Sr, Si1 and Si2, a coarser mesh of k-points may change the gradient by up to a quarter, or by 0.04 × 10²¹ V/m² where it is small.", "Where the asymmetry is near 1, Vzz's sign and axis say little."]}, "run_times": {"this_property": ["r²SCAN single point with electric field gradients (8 atoms, 2,560 k-points): 2.8 min on 4 vCPUs (Intel Xeon).", "r²SCAN single point with electric field gradients on a coarser k-mesh as a check (8 atoms, 1,200 k-points): 19 s on 4 vCPUs (Intel Xeon).", "r²SCAN single point (8 atoms, 512 k-points): 18 s on 4 vCPUs (AMD EPYC).", "Together these used 14 vCPU-minutes."]}}